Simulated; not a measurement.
{"formula": "CaAgMnCl6", "space_group": "P-31c", "property": "magnetocrystalline anisotropy and orbital moments", "method": {"name": "r²SCAN with spin–orbit coupling, by second variation with a local stand-in for r²SCAN's exchange–correlation kernel in the spins' response", "program": "dft", "known_error": "On 20 ferromagnetic metals in our tests, given their measured structures and orders, it had the measured easy direction for 15 and the anisotropy constant within a factor of two for 10, but another order can reverse its sign."}, "notes": ["The finest k-mesh has 1,152 points, with 233 empty bands and a smearing of 0.1 eV.", "The remaining notes are on the crystal's structure and ground state.", "r²SCAN+U can choose the wrong magnetic order, or give one to a crystal that really has none."], "caution": "The crystal's structure or ground state is in some doubt; see the notes after the results.", "structure": {"cell": {"a": 6.565, "c": 11.606}, "sites": [["Ag", "2b", 0, 0, 0], ["Ca", "2c", "1/3", "2/3", 0.25], ["Mn", "2d", "2/3", "1/3", 0.25], ["Cl", "12i", 0.0325, 0.3561, 0.6274]], "relaxed_in": "r²SCAN+U (U = 1.7 eV on Mn)", "starting_structure": "a calculated one from the Alexandria database"}, "values": {"anisotropy_constant_MJ_per_m3": null}, "ground_state": {"method": "r²SCAN+U", "program": "dft", "energy_above_hull_meV_per_atom": 33, "magnetic_order": "ferromagnetic"}, "notes_on_the_results": {"notes": ["None of the figures below is given as a value, since it is an oxide or a halide that comes out as a metal, which is often false and then spoils the anisotropy.", "Spin–orbit coupling is added to the collinear state by second variation. In r²SCAN the spin moments within atomic spheres are Ag −0.16, Mn 4.01 μB. This calculation leaves out the U, so its moments and gap differ from the ground state's. The net spin moment gives μ₀M = 0.22 T.", "The spins come out lying in the plane at right angles to c. Along c they cost 0.0251 meV per magnetic atom more, so K = −0.0186 MJ/m³, to within about 0.0013 from the k-points and their smearing.", "Orbital moments within atomic spheres, in second variation, with the spins along c and then along [1 −1 0], and positive where parallel to the atom's spin: Ag 0.035 and 0.031; Mn −0.006 and −0.005 μB.", "The remaining notes are on the crystal's structure and ground state.", "The Mn ions lie on a symmetry axis and, by a rough count from the net moment, may have their d level partly filled. Uniform strains that split it led to no clearly lower state, but no run started from a Jahn–Teller distortion that alternates from ion to ion. So r²SCAN+U could have missed a gap that needs such a distortion, or an order of the orbitals or charges.", "The crystal comes out as a metal with its U, which suits insulators: a U favours moments, and an order of charges or orbitals that would open a gap can be missed."]}, "run_times": {"this_property": ["r²SCAN single point with force-theorem magnetic anisotropy, 2 runs (18 atoms, 144 k-points, spin-polarised): 2.4 min and 7.1 min (1,152-point k-mesh for the non-self-consistent bands) on 16 vCPUs (Intel Xeon).", "pymatgen, Ewald sums of magnetic dipoles: 1 s on 4 vCPUs (AMD EPYC).", "Together these used 2.5 vCPU-hours."]}}